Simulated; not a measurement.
{"material": "amorphous Mg₀.₈Si₀.₂O₁.₂ on 4H-SiC", "family": "amorphous insulators on GaN and silicon carbide", "design": {"channel": "4H-SiC", "host": "Mg", "guest": "Si", "share": 0.2, "nitrogen": 0}, "what": "one periodic stack of amorphous Mg₀.₈Si₀.₂O₁.₂ and 4H-SiC(0001), with two interfaces", "formula": "Mg44C120H24O78Si131", "method": "Quenched from the melt with the learned potential PET-MAD, and partly relaxed in r²SCAN with the channel's inner planes held. The barriers use this stack's line-up, HSE06 edges for the channel, and dielectric-dependent PBE0 edges for the vibrating glass. The channel is two mirrored halves, whose backs are capped with hydrogen and face each other across a gap.", "check_against_measurements": {"summary": "Barriers for holes were compared with 18 photoemission values from three groups, mostly of simple oxides on GaN. A change of insulator within one group's values was 0.63 eV off, against 1.03 eV for predicting no change, but among the metal oxides alone it was hardly better than predicting no change. Barriers for electrons failed the same check (1.6 eV off, no better than no change), and oxynitrides, the interface's own dipole and the other properties are unchecked.", "properties": {"barrier for holes": {"bar": "missed, with an error in a change of 0.63 eV, where 0.5 was allowed and predicting no change gives 1.03", "least_change_taken_as_resolved": "0.65 eV"}}, "failed": {"barrier for electrons": "an error in a change of 1.63 eV, against a bar of 0.50 and 1.60 for predicting no change"}}, "known_limit": "Against 12 measured cases on GaN and SiC, ten of this method's conduction edges were within about 0.8 eV, as often high as low. MgO's was about 3 eV too low, and that of an oxide of Al and Ti 1.5 eV too high. So a change in the barrier for electrons between insulators was no better than predicting none.", "caveats": ["By our own rule, a cell is partly crystallised if its cations' strongest Bragg peak is over half a perfect crystal's. Glassy ones have 0.15 to 0.4 of it, and some lie between.", "The hybrid's gaps of these glasses can miss those of real films by about 2 eV either way. Silica's is 9.9 eV against a measured 8.9 (Afanas'ev and Stesmans, 2000), and MgO's barriers on GaN are 2.3 eV for holes and 0.1 for electrons, against a measured 1.2 and 2.8 (Supardan and colleagues, 2019)."], "why_null": "On GaN, this method put the conduction edge about 3 eV too low for MgO, and 1.5 eV too high for an oxide of Al and Ti, so it gives no barrier for electrons for insulators like those.", "quench_ps": 13.8, "partly_crystallised": false, "strongest_bragg_peak_of_the_cations": 0.294, "barriers_ev": {"electrons": null, "holes": 2.704}, "r2scan_gap_at_one_k_point_ev": 2.061, "largest_force_left_ev_angstrom": 0.085, "structure_from_learned_potential": {"lattice_angstrom": [[9.228, 5.328, 0.0], [-9.228, 5.328, 0.0], [0.0, 0.0, 45.289]], "sites_fractional": [["Si", 0.996, 0.4933, 0.6059], ["Si", 0.1606, 0.8277, 0.6053], ["Si", 0.9984, 0.9994, 0.6052], ["Si", 0.1678, 0.3342, 0.5962], ["Si", 0.3299, 0.6688, 0.6076], ["Si", 0.3328, 0.1678, 0.606], ["Si", 0.5049, 0.5008, 0.6068], ["Si", 0.661, 0.8297, 0.6053], ["Si", 0.4951, 0.9947, 0.6054], ["Si", 0.6615, 0.3264, 0.6058], ["Si", 0.8299, 0.6661, 0.6065], ["Si", 0.8328, 0.1658, 0.6048], ["C", 0.1619, 0.6615, 0.5919], ["C", 0.3291, 0.9985, 0.5921], ["C", 0.1668, 0.1664, 0.5908], ["C", 0.3355, 0.5025, 0.593], ["C", 0.4948, 0.83, 0.591], ["C", 0.4977, 0.332, 0.5914], ["C", 0.6654, 0.6654, 0.591], ["C", 0.8313, 0.9989, 0.5918], ["C", 0.6646, 0.1621, 0.5913], ["C", 0.8306, 0.4968, 0.5928], ["C", 0.9972, 0.8318, 0.5913], ["C", 0.9988, 0.3311, 0.5903], ["Si", 0.1658, 0.6662, 0.55], ["Si", 0.3328, 0.9999, 0.55], ["Si", 0.1669, 0.1657, 0.5485], ["Si", 0.3352, 0.502, 0.5493], ["Si", 0.4988, 0.8329, 0.5498], ["Si", 0.5001, 0.3332, 0.5499], ["Si", 0.6668, 0.6663, 0.5498], ["Si", 0.8322, 0.9992, 0.5498], ["Si", 0.6658, 0.1653, 0.5497], ["Si", 0.8329, 0.5, 0.5503], ["Si", 0.999, 0.8325, 0.5498], ["Si", 0.9989, 0.3331, 0.5483], ["C", 0.1667, 0.5, 0.5357], ["C", 0.3333, 0.8333, 0.5357], ["C", 0.1667, 1.0, 0.5357], ["C", 0.3333, 0.3333, 0.5357], ["C", 0.5, 0.6667, 0.5357], ["C", 0.5, 0.1667, 0.5357], ["C", 0.6667, 0.5, 0.5357], ["C", 0.8333, 0.8333, 0.5357], ["C", 0.6667, 1.0, 0.5357], ["C", 0.8333, 0.3333, 0.5357], ["C", 0.0, 0.6667, 0.5357], ["C", 0.0, 0.1667, 0.5357], ["Si", 0.1667, 0.5, 0.4939], ["Si", 0.3333, 0.8333, 0.4939], ["Si", 0.1667, 1.0, 0.4939], ["Si", 0.3333, 0.3333, 0.4939], ["Si", 0.5, 0.6667, 0.4939], ["Si", 0.5, 0.1667, 0.4939], ["Si", 0.6667, 0.5, 0.4939], ["Si", 0.8333, 0.8333, 0.4939], ["Si", 0.6667, 1.0, 0.4939], ["Si", 0.8333, 0.3333, 0.4939], ["Si", 0.0, 0.6667, 0.4939], ["Si", 0.0, 0.1667, 0.4939], ["C", 0.1667, 0.6667, 0.48], ["C", 0.3333, 0.0, 0.48], ["C", 0.1667, 0.1667, 0.48], ["C", 0.3333, 0.5, 0.48], ["C", 0.5, 0.8333, 0.48], ["C", 0.5, 0.3333, 0.48], ["C", 0.6667, 0.6667, 0.48], ["C", 0.8333, 0.0, 0.48], ["C", 0.6667, 0.1667, 0.48], ["C", 0.8333, 0.5, 0.48], ["C", 0.0, 0.8333, 0.48], ["C", 0.0, 0.3333, 0.48], ["Si", 0.1667, 0.6667, 0.4383], ["Si", 0.3333, 0.0, 0.4383], ["Si", 0.1667, 0.1667, 0.4383], ["Si", 0.3333, 0.5, 0.4383], ["Si", 0.5, 0.8333, 0.4383], ["Si", 0.5, 0.3333, 0.4383], ["Si", 0.6667, 0.6667, 0.4383], ["Si", 0.8333, 0.0, 0.4383], ["Si", 0.6667, 0.1667, 0.4383], ["Si", 0.8333, 0.5, 0.4383], ["Si", 0.0, 0.8333, 0.4383], ["Si", 0.0, 0.3333, 0.4383], ["C", 1.0, 0.5, 0.4245], ["C", 0.1667, 0.8333, 0.4245], ["C", 0.0, 0.0, 0.4245], ["C", 0.1667, 0.3333, 0.4245], ["C", 0.3333, 0.6667, 0.4245], ["C", 0.3333, 0.1667, 0.4245], ["C", 0.5, 0.5, 0.4245], ["C", 0.6667, 0.8333, 0.4245], ["C", 0.5, 1.0, 0.4245], ["C", 0.6667, 0.3333, 0.4245], ["C", 0.8333, 0.6667, 0.4245], ["C", 0.8333, 0.1667, 0.4245], ["Si", 1.0, 0.5, 0.3827], ["Si", 0.1667, 0.8333, 0.3827], ["Si", 0.0, 0.0, 0.3827], ["Si", 0.1667, 0.3333, 0.3827], ["Si", 0.3333, 0.6667, 0.3827], ["Si", 0.3333, 0.1667, 0.3827], ["Si", 0.5, 0.5, 0.3827], ["Si", 0.6667, 0.8333, 0.3827], ["Si", 0.5, 1.0, 0.3827], ["Si", 0.6667, 0.3333, 0.3827], ["Si", 0.8333, 0.6667, 0.3827], ["Si", 0.8333, 0.1667, 0.3827], ["C", 0.1667, 0.6667, 0.3688], ["C", 0.3333, 0.0, 0.3688], ["C", 0.1667, 0.1667, 0.3688], ["C", 0.3333, 0.5, 0.3688], ["C", 0.5, 0.8333, 0.3688], ["C", 0.5, 0.3333, 0.3688], ["C", 0.6667, 0.6667, 0.3688], ["C", 0.8333, 0.0, 0.3688], ["C", 0.6667, 0.1667, 0.3688], ["C", 0.8333, 0.5, 0.3688], ["C", 0.0, 0.8333, 0.3688], ["C", 0.0, 0.3333, 0.3688], ["H", 0.1667, 0.6667, 0.3452], ["H", 0.3333, 0.0, 0.3452], ["H", 0.1667, 0.1667, 0.3452], ["H", 0.3333, 0.5, 0.3452], ["H", 0.5, 0.8333, 0.3452], ["H", 0.5, 0.3333, 0.3452], ["H", 0.6667, 0.6667, 0.3452], ["H", 0.8333, 0.0, 0.3452], ["H", 0.6667, 0.1667, 0.3452], ["H", 0.8333, 0.5, 0.3452], ["H", 0.0, 0.8333, 0.3452], ["H", 0.0, 0.3333, 0.3452], ["Si", 0.9993, 0.5043, 0.0005], ["Si", 0.1703, 0.8399, 0.9996], ["Si", 0.9993, 0.0051, 0.9992], ["Si", 0.1679, 0.3412, 0.0017], ["Si", 0.3358, 0.6697, 0.0003], ["Si", 0.3327, 0.175, 0.0], ["Si", 0.4992, 0.5087, 0.0008], ["Si", 0.6707, 0.8411, 0.9982], ["Si", 0.5002, 0.0067, 0.9989], ["Si", 0.6657, 0.3392, 0.0], ["Si", 0.8341, 0.6735, 0.9986], ["Si", 0.8316, 0.1741, 0.0005], ["C", 0.1693, 0.6725, 0.0133], ["C", 0.3335, 0.0066, 0.0134], ["C", 0.1648, 0.1715, 0.0136], ["C", 0.3336, 0.505, 0.015], ["C", 0.5016, 0.8382, 0.0124], ["C", 0.4988, 0.3405, 0.0138], ["C", 0.6676, 0.6727, 0.0133], ["C", 0.8345, 0.0063, 0.0133], ["C", 0.6655, 0.1715, 0.0142], ["C", 0.8338, 0.5065, 0.0135], ["C", 0.0023, 0.8389, 0.0129], ["C", 0.0002, 0.338, 0.0143], ["Si", 0.1673, 0.668, 0.0555], ["Si", 0.3334, 0.0011, 0.0553], ["Si", 0.166, 0.1671, 0.0557], ["Si", 0.3336, 0.5009, 0.0564], ["Si", 0.5006, 0.8343, 0.055], ["Si", 0.4999, 0.3346, 0.0556], ["Si", 0.667, 0.6677, 0.0553], ["Si", 0.8333, 0.0008, 0.0553], ["Si", 0.6663, 0.1672, 0.0556], ["Si", 0.8333, 0.5013, 0.0553], ["Si", 0.0004, 0.8342, 0.0552], ["Si", 0.9997, 0.3338, 0.056], ["C", 0.1667, 0.5, 0.0694], ["C", 0.3333, 0.8333, 0.0694], ["C", 0.1667, 1.0, 0.0694], ["C", 0.3333, 0.3333, 0.0694], ["C", 0.5, 0.6667, 0.0694], ["C", 0.5, 0.1667, 0.0694], ["C", 0.6667, 0.5, 0.0694], ["C", 0.8333, 0.8333, 0.0694], ["C", 0.6667, 1.0, 0.0694], ["C", 0.8333, 0.3333, 0.0694], ["C", 0.0, 0.6667, 0.0694], ["C", 0.0, 0.1667, 0.0694], ["Si", 0.1667, 0.5, 0.1112], ["Si", 0.3333, 0.8333, 0.1112], ["Si", 0.1667, 1.0, 0.1112], ["Si", 0.3333, 0.3333, 0.1112], ["Si", 0.5, 0.6667, 0.1112], ["Si", 0.5, 0.1667, 0.1112], ["Si", 0.6667, 0.5, 0.1112], ["Si", 0.8333, 0.8333, 0.1112], ["Si", 0.6667, 1.0, 0.1112], ["Si", 0.8333, 0.3333, 0.1112], ["Si", 0.0, 0.6667, 0.1112], ["Si", 0.0, 0.1667, 0.1112], ["C", 0.1667, 0.6667, 0.1251], ["C", 0.3333, 0.0, 0.1251], ["C", 0.1667, 0.1667, 0.1251], ["C", 0.3333, 0.5, 0.1251], ["C", 0.5, 0.8333, 0.1251], ["C", 0.5, 0.3333, 0.1251], ["C", 0.6667, 0.6667, 0.1251], ["C", 0.8333, 0.0, 0.1251], ["C", 0.6667, 0.1667, 0.1251], ["C", 0.8333, 0.5, 0.1251], ["C", 0.0, 0.8333, 0.1251], ["C", 0.0, 0.3333, 0.1251], ["Si", 0.1667, 0.6667, 0.1668], ["Si", 0.3333, 0.0, 0.1668], ["Si", 0.1667, 0.1667, 0.1668], ["Si", 0.3333, 0.5, 0.1668], ["Si", 0.5, 0.8333, 0.1668], ["Si", 0.5, 0.3333, 0.1668], ["Si", 0.6667, 0.6667, 0.1668], ["Si", 0.8333, 0.0, 0.1668], ["Si", 0.6667, 0.1667, 0.1668], ["Si", 0.8333, 0.5, 0.1668], ["Si", 0.0, 0.8333, 0.1668], ["Si", 0.0, 0.3333, 0.1668], ["C", 1.0, 0.5, 0.1806], ["C", 0.1667, 0.8333, 0.1806], ["C", 0.0, 0.0, 0.1806], ["C", 0.1667, 0.3333, 0.1806], ["C", 0.3333, 0.6667, 0.1806], ["C", 0.3333, 0.1667, 0.1806], ["C", 0.5, 0.5, 0.1806], ["C", 0.6667, 0.8333, 0.1806], ["C", 0.5, 1.0, 0.1806], ["C", 0.6667, 0.3333, 0.1806], ["C", 0.8333, 0.6667, 0.1806], ["C", 0.8333, 0.1667, 0.1806], ["Si", 1.0, 0.5, 0.2224], ["Si", 0.1667, 0.8333, 0.2224], ["Si", 0.0, 0.0, 0.2224], ["Si", 0.1667, 0.3333, 0.2224], ["Si", 0.3333, 0.6667, 0.2224], ["Si", 0.3333, 0.1667, 0.2224], ["Si", 0.5, 0.5, 0.2224], ["Si", 0.6667, 0.8333, 0.2224], ["Si", 0.5, 1.0, 0.2224], ["Si", 0.6667, 0.3333, 0.2224], ["Si", 0.8333, 0.6667, 0.2224], ["Si", 0.8333, 0.1667, 0.2224], ["C", 0.1667, 0.6667, 0.2363], ["C", 0.3333, 0.0, 0.2363], ["C", 0.1667, 0.1667, 0.2363], ["C", 0.3333, 0.5, 0.2363], ["C", 0.5, 0.8333, 0.2363], ["C", 0.5, 0.3333, 0.2363], ["C", 0.6667, 0.6667, 0.2363], ["C", 0.8333, 0.0, 0.2363], ["C", 0.6667, 0.1667, 0.2363], ["C", 0.8333, 0.5, 0.2363], ["C", 0.0, 0.8333, 0.2363], ["C", 0.0, 0.3333, 0.2363], ["H", 0.1667, 0.6667, 0.2599], ["H", 0.3333, 0.0, 0.2599], ["H", 0.1667, 0.1667, 0.2599], ["H", 0.3333, 0.5, 0.2599], ["H", 0.5, 0.8333, 0.2599], ["H", 0.5, 0.3333, 0.2599], ["H", 0.6667, 0.6667, 0.2599], ["H", 0.8333, 0.0, 0.2599], ["H", 0.6667, 0.1667, 0.2599], ["H", 0.8333, 0.5, 0.2599], ["H", 0.0, 0.8333, 0.2599], ["H", 0.0, 0.3333, 0.2599], ["Mg", 0.6527, 0.1781, 0.9394], ["O", 0.1539, 0.8168, 0.6416], ["O", 0.6549, 0.3368, 0.9648], ["O", 0.6883, 0.8493, 0.9623], ["Mg", 0.2049, 0.5201, 0.7706], ["Mg", 0.5088, 0.3521, 0.9398], ["Mg", 0.3427, 0.0314, 0.9409], ["O", 0.8296, 0.678, 0.6424], ["O", 0.8484, 0.8496, 0.8047], ["Mg", 0.311, 0.9886, 0.6636], ["O", 0.8529, 0.8709, 0.6908], ["O", 0.353, 0.7031, 0.7951], ["O", 0.8038, 0.3017, 0.6874], ["O", 0.4897, 0.5099, 0.7408], ["O", 0.4602, 0.854, 0.879], ["Si", 0.1789, 0.0426, 0.8784], ["O", 0.8072, 0.3352, 0.7466], ["Mg", 0.5136, 0.5229, 0.8828], ["Mg", 0.8804, 0.4707, 0.7779], ["Mg", 0.1601, 0.3435, 0.8857], ["O", 0.2054, 0.5328, 0.918], ["O", 0.2483, 0.9202, 0.741], ["O", 0.3007, 0.5891, 0.7319], ["O", 0.6771, 0.5184, 0.9139], ["O", 0.222, 0.1039, 0.8012], ["O", 0.1654, 0.0112, 0.9143], ["O", 0.1936, 0.1946, 0.8681], ["O", 0.0007, 0.0079, 0.9622], ["Si", 0.4759, 0.6516, 0.7281], ["Mg", 0.838, 0.0337, 0.9406], ["O", 0.9903, 0.3321, 0.8617], ["O", 0.3412, 0.5197, 0.8639], ["O", 0.6456, 0.8201, 0.6404], ["O", 0.4939, 0.1862, 0.9177], ["Mg", 0.6671, 0.6794, 0.9397], ["O", 0.8458, 0.1938, 0.6407], ["O", 0.8629, 0.0435, 0.7331], ["O", 0.0087, 0.7382, 0.8079], ["O", 0.0061, 0.5016, 0.9649], ["Si", 0.8267, 0.5149, 0.9045], ["Mg", 0.5072, 0.8896, 0.7775], ["O", 0.095, 0.3156, 0.7565], ["O", 0.0416, 0.9065, 0.8622], ["O", 0.1272, 0.4733, 0.8129], ["O", 0.9998, 0.4674, 0.6419], ["Mg", 0.8067, 0.1949, 0.8816], ["O", 0.5879, 0.3906, 0.7031], ["O", 0.4944, 0.0135, 0.9633], ["O", 0.0101, 0.205, 0.9167], ["O", 0.6186, 0.7451, 0.9006], ["Mg", 0.1466, 0.6455, 0.6669], ["O", 0.303, 0.3026, 0.7037], ["Si", 0.8358, 0.0136, 0.6976], ["O", 0.3442, 0.8307, 0.6978], ["Mg", 0.338, 0.2631, 0.8349], ["O", 0.1824, 0.3579, 0.9643], ["O", 0.7325, 0.974, 0.8602], ["O", 0.8244, 0.362, 0.9126], ["O", 0.485, 0.9871, 0.6417], ["Mg", 0.5281, 0.4492, 0.7796], ["O", 0.3229, 0.6742, 0.6432], ["Si", 0.3101, 0.4974, 0.9434], ["Mg", 0.5074, 0.3362, 0.6628], ["O", 0.3275, 0.1723, 0.6427], ["Mg", 0.7747, 0.8871, 0.7609], ["Mg", 0.0105, 0.8369, 0.9404], ["Mg", 0.5113, 0.212, 0.8772], ["Mg", 0.1637, 0.2418, 0.7876], ["O", 0.5252, 0.6786, 0.6945], ["O", 0.9886, 0.188, 0.814], ["O", 0.6429, 0.3021, 0.641], ["Mg", 0.0669, 0.9395, 0.82], ["Si", 0.9879, 0.3329, 0.8264], ["O", 0.5717, 0.7763, 0.7515], ["Mg", 0.8174, 0.9937, 0.823], ["Mg", 0.1472, 0.6579, 0.9421], ["O", 0.45, 0.0087, 0.8061], ["O", 0.9829, 0.1816, 0.6843], ["O", 0.3251, 0.1837, 0.9638], ["Si", 0.6243, 0.8944, 0.8883], ["O", 0.6935, 0.0325, 0.9119], ["O", 0.3246, 0.0549, 0.8634], ["O", 0.03, 0.6743, 0.7022], ["Mg", 0.3819, 0.9225, 0.8465], ["Mg", 0.1673, 0.3707, 0.7162], ["O", 0.6588, 0.2032, 0.8547], ["O", 0.8437, 0.5412, 0.8686], ["Mg", 0.8734, 0.1952, 0.7588], ["Mg", 0.9162, 0.4712, 0.7131], ["Mg", 0.6725, 0.6878, 0.6661], ["O", 0.4843, 0.5196, 0.9634], ["O", 0.5177, 0.0306, 0.7443], ["Mg", 0.2938, 0.6581, 0.8797], ["O", 0.3571, 0.404, 0.8023], ["O", 0.8452, 0.3404, 0.8121], ["Mg", 0.3393, 0.5554, 0.8228], ["O", 0.1518, 0.9766, 0.6891], ["O", 0.0754, 0.5998, 0.7644], ["Mg", 0.1897, 0.7048, 0.7297], ["O", 0.0189, 0.0141, 0.6402], ["Si", 0.8691, 0.7209, 0.7892], ["O", 0.685, 1.0, 0.6871], ["O", 0.8291, 0.1843, 0.9642], ["Mg", 0.9916, 0.8411, 0.6629], ["O", 0.89, 0.7743, 0.7552], ["O", 0.4646, 0.1077, 0.6949], ["O", 0.177, 0.8405, 0.962], ["Mg", 0.6558, 0.1344, 0.8146], ["Mg", 0.7195, 0.4068, 0.8402], ["Mg", 0.1541, 0.1422, 0.6726], ["O", 0.9875, 0.6652, 0.9137], ["Mg", 0.1596, 0.1779, 0.9383], ["Mg", 0.0267, 0.7172, 0.8668], ["O", 0.8363, 0.6924, 0.9628], ["Mg", 0.6321, 0.2356, 0.7231], ["Si", 0.9433, 0.3171, 0.6687], ["O", 0.3509, 0.4044, 0.9189], ["Si", 0.3929, 0.9733, 0.7189], ["Mg", 0.9772, 0.3469, 0.9381], ["Mg", 0.4994, 0.8218, 0.6687], ["O", 0.5171, 0.502, 0.6424], ["Si", 0.4498, 0.3567, 0.7231], ["Mg", 0.6508, 0.1411, 0.6638], ["O", 0.7221, 0.0259, 0.7888], ["O", 0.0766, 0.4463, 0.6901], ["O", 0.529, 0.3802, 0.8541], ["O", 0.4542, 0.2665, 0.7526], ["Mg", 0.3557, 0.0693, 0.7749], ["O", 0.2011, 0.7296, 0.851], ["O", 0.3283, 0.6453, 0.9633], ["Mg", 0.1624, 0.6824, 0.8072], ["O", 0.7416, 0.5471, 0.7925], ["Mg", 0.0361, 0.851, 0.7216]]}, "structure_after_r2scan": {"lattice_angstrom": [[9.228, 5.328, 0.0], [-9.228, 5.328, 0.0], [0.0, 0.0, 45.289]], "sites_fractional": [["Si", 0.9969, 0.4916, 0.6059], ["Si", 0.1616, 0.8258, 0.6054], ["Si", 0.9997, 0.9979, 0.6051], ["Si", 0.1679, 0.3324, 0.5967], ["Si", 0.3311, 0.667, 0.6074], ["Si", 0.3336, 0.1661, 0.6061], ["Si", 0.5059, 0.4993, 0.6067], ["Si", 0.662, 0.8284, 0.6052], ["Si", 0.4962, 0.9932, 0.6054], ["Si", 0.6624, 0.3248, 0.6059], ["Si", 0.8311, 0.6646, 0.6063], ["Si", 0.8337, 0.1642, 0.6046], ["C", 0.1627, 0.66, 0.5919], ["C", 0.3299, 0.997, 0.5922], ["C", 0.1676, 0.1653, 0.5908], ["C", 0.336, 0.5007, 0.5929], ["C", 0.4961, 0.8291, 0.591], ["C", 0.4987, 0.3305, 0.5915], ["C", 0.6664, 0.6644, 0.5909], ["C", 0.8323, 0.9975, 0.5919], ["C", 0.6654, 0.161, 0.5913], ["C", 0.8313, 0.4951, 0.5929], ["C", 0.9984, 0.8303, 0.5913], ["C", 0.9993, 0.3297, 0.5901], ["Si", 0.1658, 0.6659, 0.5501], ["Si", 0.333, 0.9996, 0.5501], ["Si", 0.167, 0.1659, 0.5486], ["Si", 0.3348, 0.5012, 0.5494], ["Si", 0.4989, 0.8327, 0.5499], ["Si", 0.5003, 0.333, 0.55], ["Si", 0.667, 0.666, 0.5499], ["Si", 0.8322, 0.9987, 0.55], ["Si", 0.6658, 0.1648, 0.5498], ["Si", 0.833, 0.4997, 0.5505], ["Si", 0.999, 0.8321, 0.5499], ["Si", 0.9992, 0.3328, 0.5483], ["C", 0.1667, 0.5, 0.5357], ["C", 0.3333, 0.8333, 0.5357], ["C", 0.1667, 1.0, 0.5357], ["C", 0.3333, 0.3333, 0.5357], ["C", 0.5, 0.6667, 0.5357], ["C", 0.5, 0.1667, 0.5357], ["C", 0.6667, 0.5, 0.5357], ["C", 0.8333, 0.8333, 0.5357], ["C", 0.6667, 1.0, 0.5357], ["C", 0.8333, 0.3333, 0.5357], ["C", 0.0, 0.6667, 0.5357], ["C", 0.0, 0.1667, 0.5357], ["Si", 0.1667, 0.5, 0.4939], ["Si", 0.3333, 0.8333, 0.4939], ["Si", 0.1667, 1.0, 0.4939], ["Si", 0.3333, 0.3333, 0.4939], ["Si", 0.5, 0.6667, 0.4939], ["Si", 0.5, 0.1667, 0.4939], ["Si", 0.6667, 0.5, 0.4939], ["Si", 0.8333, 0.8333, 0.4939], ["Si", 0.6667, 1.0, 0.4939], ["Si", 0.8333, 0.3333, 0.4939], ["Si", 0.0, 0.6667, 0.4939], ["Si", 0.0, 0.1667, 0.4939], ["C", 0.1667, 0.6667, 0.48], ["C", 0.3333, 0.0, 0.48], ["C", 0.1667, 0.1667, 0.48], ["C", 0.3333, 0.5, 0.48], ["C", 0.5, 0.8333, 0.48], ["C", 0.5, 0.3333, 0.48], ["C", 0.6667, 0.6667, 0.48], ["C", 0.8333, 0.0, 0.48], ["C", 0.6667, 0.1667, 0.48], ["C", 0.8333, 0.5, 0.48], ["C", 0.0, 0.8333, 0.48], ["C", 0.0, 0.3333, 0.48], ["Si", 0.1667, 0.6667, 0.4383], ["Si", 0.3333, 0.0, 0.4383], ["Si", 0.1667, 0.1667, 0.4383], ["Si", 0.3333, 0.5, 0.4383], ["Si", 0.5, 0.8333, 0.4383], ["Si", 0.5, 0.3333, 0.4383], ["Si", 0.6667, 0.6667, 0.4383], ["Si", 0.8333, 0.0, 0.4383], ["Si", 0.6667, 0.1667, 0.4383], ["Si", 0.8333, 0.5, 0.4383], ["Si", 0.0, 0.8333, 0.4383], ["Si", 0.0, 0.3333, 0.4383], ["C", 1.0, 0.5, 0.4245], ["C", 0.1667, 0.8333, 0.4245], ["C", 0.0, 0.0, 0.4245], ["C", 0.1667, 0.3333, 0.4245], ["C", 0.3333, 0.6667, 0.4245], ["C", 0.3333, 0.1667, 0.4245], ["C", 0.5, 0.5, 0.4245], ["C", 0.6667, 0.8333, 0.4245], ["C", 0.5, 1.0, 0.4245], ["C", 0.6667, 0.3333, 0.4245], ["C", 0.8333, 0.6667, 0.4245], ["C", 0.8333, 0.1667, 0.4245], ["Si", 1.0, 0.5, 0.3827], ["Si", 0.1667, 0.8333, 0.3827], ["Si", 0.0, 0.0, 0.3827], ["Si", 0.1667, 0.3333, 0.3827], ["Si", 0.3333, 0.6667, 0.3827], ["Si", 0.3333, 0.1667, 0.3827], ["Si", 0.5, 0.5, 0.3827], ["Si", 0.6667, 0.8333, 0.3827], ["Si", 0.5, 1.0, 0.3827], ["Si", 0.6667, 0.3333, 0.3827], ["Si", 0.8333, 0.6667, 0.3827], ["Si", 0.8333, 0.1667, 0.3827], ["C", 0.1667, 0.6667, 0.3688], ["C", 0.3333, 0.0, 0.3688], ["C", 0.1667, 0.1667, 0.3688], ["C", 0.3333, 0.5, 0.3688], ["C", 0.5, 0.8333, 0.3688], ["C", 0.5, 0.3333, 0.3688], ["C", 0.6667, 0.6667, 0.3688], ["C", 0.8333, 0.0, 0.3688], ["C", 0.6667, 0.1667, 0.3688], ["C", 0.8333, 0.5, 0.3688], ["C", 0.0, 0.8333, 0.3688], ["C", 0.0, 0.3333, 0.3688], ["H", 0.1667, 0.6667, 0.3452], ["H", 0.3333, 0.0, 0.3452], ["H", 0.1667, 0.1667, 0.3452], ["H", 0.3333, 0.5, 0.3452], ["H", 0.5, 0.8333, 0.3452], ["H", 0.5, 0.3333, 0.3452], ["H", 0.6667, 0.6667, 0.3452], ["H", 0.8333, 0.0, 0.3452], ["H", 0.6667, 0.1667, 0.3452], ["H", 0.8333, 0.5, 0.3452], ["H", 0.0, 0.8333, 0.3452], ["H", 0.0, 0.3333, 0.3452], ["Si", 0.0, 0.5014, 0.0004], ["Si", 0.1711, 0.8366, 0.9998], ["Si", 0.0002, 0.0022, 0.9992], ["Si", 0.168, 0.3381, 0.002], ["Si", 0.3364, 0.6668, 0.0004], ["Si", 0.3333, 0.1718, 0.0002], ["Si", 0.4993, 0.5055, 0.0009], ["Si", 0.671, 0.838, 0.9983], ["Si", 0.5009, 0.0036, 0.9991], ["Si", 0.6664, 0.3364, 0.0], ["Si", 0.8348, 0.6707, 0.9987], ["Si", 0.832, 0.171, 0.0006], ["C", 0.1697, 0.6695, 0.0134], ["C", 0.3342, 0.004, 0.0135], ["C", 0.1657, 0.1692, 0.0137], ["C", 0.334, 0.5022, 0.0151], ["C", 0.502, 0.8355, 0.0126], ["C", 0.4996, 0.3381, 0.0138], ["C", 0.6679, 0.6698, 0.0133], ["C", 0.835, 0.0037, 0.0133], ["C", 0.6662, 0.1691, 0.0143], ["C", 0.8345, 0.5039, 0.0134], ["C", 0.0029, 0.8364, 0.0129], ["C", 0.0005, 0.3354, 0.0144], ["Si", 0.1673, 0.6674, 0.0554], ["Si", 0.3334, 0.0007, 0.0553], ["Si", 0.166, 0.1666, 0.0556], ["Si", 0.3336, 0.5004, 0.0563], ["Si", 0.5006, 0.8337, 0.0549], ["Si", 0.5, 0.3342, 0.0555], ["Si", 0.6669, 0.667, 0.0552], ["Si", 0.8335, 0.0004, 0.0552], ["Si", 0.6663, 0.1668, 0.0555], ["Si", 0.8334, 0.5008, 0.0552], ["Si", 0.0005, 0.8338, 0.0551], ["Si", 0.9997, 0.3333, 0.0558], ["C", 0.1667, 0.5, 0.0694], ["C", 0.3333, 0.8333, 0.0694], ["C", 0.1667, 1.0, 0.0694], ["C", 0.3333, 0.3333, 0.0694], ["C", 0.5, 0.6667, 0.0694], ["C", 0.5, 0.1667, 0.0694], ["C", 0.6667, 0.5, 0.0694], ["C", 0.8333, 0.8333, 0.0694], ["C", 0.6667, 1.0, 0.0694], ["C", 0.8333, 0.3333, 0.0694], ["C", 0.0, 0.6667, 0.0694], ["C", 0.0, 0.1667, 0.0694], ["Si", 0.1667, 0.5, 0.1112], ["Si", 0.3333, 0.8333, 0.1112], ["Si", 0.1667, 1.0, 0.1112], ["Si", 0.3333, 0.3333, 0.1112], ["Si", 0.5, 0.6667, 0.1112], ["Si", 0.5, 0.1667, 0.1112], ["Si", 0.6667, 0.5, 0.1112], ["Si", 0.8333, 0.8333, 0.1112], ["Si", 0.6667, 1.0, 0.1112], ["Si", 0.8333, 0.3333, 0.1112], ["Si", 0.0, 0.6667, 0.1112], ["Si", 0.0, 0.1667, 0.1112], ["C", 0.1667, 0.6667, 0.1251], ["C", 0.3333, 0.0, 0.1251], ["C", 0.1667, 0.1667, 0.1251], ["C", 0.3333, 0.5, 0.1251], ["C", 0.5, 0.8333, 0.1251], ["C", 0.5, 0.3333, 0.1251], ["C", 0.6667, 0.6667, 0.1251], ["C", 0.8333, 0.0, 0.1251], ["C", 0.6667, 0.1667, 0.1251], ["C", 0.8333, 0.5, 0.1251], ["C", 0.0, 0.8333, 0.1251], ["C", 0.0, 0.3333, 0.1251], ["Si", 0.1667, 0.6667, 0.1668], ["Si", 0.3333, 0.0, 0.1668], ["Si", 0.1667, 0.1667, 0.1668], ["Si", 0.3333, 0.5, 0.1668], ["Si", 0.5, 0.8333, 0.1668], ["Si", 0.5, 0.3333, 0.1668], ["Si", 0.6667, 0.6667, 0.1668], ["Si", 0.8333, 0.0, 0.1668], ["Si", 0.6667, 0.1667, 0.1668], ["Si", 0.8333, 0.5, 0.1668], ["Si", 0.0, 0.8333, 0.1668], ["Si", 0.0, 0.3333, 0.1668], ["C", 1.0, 0.5, 0.1806], ["C", 0.1667, 0.8333, 0.1806], ["C", 0.0, 0.0, 0.1806], ["C", 0.1667, 0.3333, 0.1806], ["C", 0.3333, 0.6667, 0.1806], ["C", 0.3333, 0.1667, 0.1806], ["C", 0.5, 0.5, 0.1806], ["C", 0.6667, 0.8333, 0.1806], ["C", 0.5, 1.0, 0.1806], ["C", 0.6667, 0.3333, 0.1806], ["C", 0.8333, 0.6667, 0.1806], ["C", 0.8333, 0.1667, 0.1806], ["Si", 1.0, 0.5, 0.2224], ["Si", 0.1667, 0.8333, 0.2224], ["Si", 0.0, 0.0, 0.2224], ["Si", 0.1667, 0.3333, 0.2224], ["Si", 0.3333, 0.6667, 0.2224], ["Si", 0.3333, 0.1667, 0.2224], ["Si", 0.5, 0.5, 0.2224], ["Si", 0.6667, 0.8333, 0.2224], ["Si", 0.5, 1.0, 0.2224], ["Si", 0.6667, 0.3333, 0.2224], ["Si", 0.8333, 0.6667, 0.2224], ["Si", 0.8333, 0.1667, 0.2224], ["C", 0.1667, 0.6667, 0.2363], ["C", 0.3333, 0.0, 0.2363], ["C", 0.1667, 0.1667, 0.2363], ["C", 0.3333, 0.5, 0.2363], ["C", 0.5, 0.8333, 0.2363], ["C", 0.5, 0.3333, 0.2363], ["C", 0.6667, 0.6667, 0.2363], ["C", 0.8333, 0.0, 0.2363], ["C", 0.6667, 0.1667, 0.2363], ["C", 0.8333, 0.5, 0.2363], ["C", 0.0, 0.8333, 0.2363], ["C", 0.0, 0.3333, 0.2363], ["H", 0.1667, 0.6667, 0.2599], ["H", 0.3333, 0.0, 0.2599], ["H", 0.1667, 0.1667, 0.2599], ["H", 0.3333, 0.5, 0.2599], ["H", 0.5, 0.8333, 0.2599], ["H", 0.5, 0.3333, 0.2599], ["H", 0.6667, 0.6667, 0.2599], ["H", 0.8333, 0.0, 0.2599], ["H", 0.6667, 0.1667, 0.2599], ["H", 0.8333, 0.5, 0.2599], ["H", 0.0, 0.8333, 0.2599], ["H", 0.0, 0.3333, 0.2599], ["Mg", 0.6559, 0.173, 0.9397], ["O", 0.1557, 0.8142, 0.6417], ["O", 0.6555, 0.332, 0.9649], ["O", 0.6887, 0.8438, 0.9626], ["Mg", 0.2159, 0.5084, 0.7707], ["Mg", 0.5095, 0.3436, 0.9398], ["Mg", 0.3453, 0.0263, 0.9413], ["O", 0.8326, 0.6763, 0.6421], ["O", 0.8584, 0.8375, 0.8046], ["Mg", 0.3151, 0.9852, 0.6638], ["O", 0.8523, 0.8654, 0.6895], ["O", 0.3643, 0.6942, 0.7955], ["O", 0.8082, 0.2982, 0.6875], ["O", 0.498, 0.5013, 0.7407], ["O", 0.4708, 0.8439, 0.8781], ["Si", 0.1863, 0.0322, 0.8786], ["O", 0.8156, 0.3239, 0.7469], ["Mg", 0.5287, 0.5138, 0.882], ["Mg", 0.8898, 0.4587, 0.7783], ["Mg", 0.1714, 0.3353, 0.886], ["O", 0.2135, 0.5283, 0.9181], ["O", 0.2573, 0.9108, 0.7413], ["O", 0.3093, 0.5799, 0.7318], ["O", 0.6811, 0.5103, 0.914], ["O", 0.2344, 0.093, 0.8014], ["O", 0.1692, 0.0027, 0.9146], ["O", 0.2039, 0.1854, 0.8683], ["O", 0.0032, 0.0042, 0.9623], ["Si", 0.4844, 0.6428, 0.728], ["Mg", 0.8395, 0.0269, 0.9411], ["O", 0.0036, 0.3237, 0.8618], ["O", 0.3554, 0.5108, 0.8643], ["O", 0.647, 0.8182, 0.6403], ["O", 0.4968, 0.1784, 0.9179], ["Mg", 0.6699, 0.6741, 0.9399], ["O", 0.8477, 0.1914, 0.6405], ["O", 0.8681, 0.0354, 0.7327], ["O", 0.0209, 0.7287, 0.8071], ["O", 0.0095, 0.4982, 0.9649], ["Si", 0.8319, 0.5078, 0.9049], ["Mg", 0.5189, 0.8804, 0.7778], ["O", 0.1053, 0.3039, 0.7564], ["O", 0.0497, 0.8966, 0.8622], ["O", 0.14, 0.4625, 0.8131], ["O", 0.002, 0.4643, 0.642], ["Mg", 0.8242, 0.187, 0.8828], ["O", 0.5947, 0.3813, 0.7031], ["O", 0.4965, 0.0093, 0.9636], ["O", 0.0113, 0.1981, 0.9165], ["O", 0.6311, 0.7403, 0.9007], ["Mg", 0.151, 0.6409, 0.667], ["O", 0.3111, 0.2958, 0.7035], ["Si", 0.8385, 0.0085, 0.6971], ["O", 0.3521, 0.8224, 0.6981], ["Mg", 0.3479, 0.2526, 0.835], ["O", 0.182, 0.3529, 0.9645], ["O", 0.7454, 0.9673, 0.8602], ["O", 0.8298, 0.3556, 0.9132], ["O", 0.4872, 0.985, 0.6416], ["Mg", 0.539, 0.4412, 0.7795], ["O", 0.3252, 0.6713, 0.643], ["Si", 0.313, 0.4907, 0.944], ["Mg", 0.5101, 0.3357, 0.6629], ["O", 0.3298, 0.1703, 0.6429], ["Mg", 0.7841, 0.8777, 0.7604], ["Mg", 0.0133, 0.8304, 0.9407], ["Mg", 0.5198, 0.1972, 0.8773], ["Mg", 0.1769, 0.2308, 0.7872], ["O", 0.5316, 0.6727, 0.6944], ["O", 0.0028, 0.1778, 0.8141], ["O", 0.6436, 0.299, 0.641], ["Mg", 0.0783, 0.9283, 0.82], ["Si", 0.0008, 0.3219, 0.8265], ["O", 0.5807, 0.7671, 0.7515], ["Mg", 0.8321, 0.9838, 0.8232], ["Mg", 0.1525, 0.6531, 0.9422], ["O", 0.4632, 0.0002, 0.8066], ["O", 0.9842, 0.1746, 0.6839], ["O", 0.3265, 0.178, 0.964], ["Si", 0.6346, 0.8876, 0.888], ["O", 0.6985, 0.0241, 0.9119], ["O", 0.3312, 0.0403, 0.8642], ["O", 0.0399, 0.6665, 0.7028], ["Mg", 0.3886, 0.9095, 0.8463], ["Mg", 0.1739, 0.3626, 0.7159], ["O", 0.6726, 0.1932, 0.8557], ["O", 0.8506, 0.5334, 0.869], ["Mg", 0.8834, 0.1857, 0.7594], ["Mg", 0.9245, 0.4641, 0.7139], ["Mg", 0.6781, 0.688, 0.6656], ["O", 0.484, 0.515, 0.9633], ["O", 0.5261, 0.0221, 0.7447], ["Mg", 0.3049, 0.6479, 0.8798], ["O", 0.3681, 0.3937, 0.8024], ["O", 0.8572, 0.3281, 0.8123], ["Mg", 0.3518, 0.5457, 0.823], ["O", 0.1542, 0.9705, 0.6892], ["O", 0.0844, 0.5857, 0.7644], ["Mg", 0.1996, 0.6945, 0.7301], ["O", 0.0238, 0.0122, 0.64], ["Si", 0.8811, 0.7118, 0.7886], ["O", 0.6877, 0.9976, 0.6873], ["O", 0.8306, 0.179, 0.9643], ["Mg", 0.994, 0.839, 0.6626], ["O", 0.9015, 0.7674, 0.7547], ["O", 0.4696, 0.0987, 0.6953], ["O", 0.1791, 0.8354, 0.9625], ["Mg", 0.6684, 0.1201, 0.8161], ["Mg", 0.7308, 0.3929, 0.8411], ["Mg", 0.1583, 0.1367, 0.6723], ["O", 0.9916, 0.658, 0.9143], ["Mg", 0.1634, 0.1733, 0.9384], ["Mg", 0.0354, 0.7076, 0.8674], ["O", 0.838, 0.688, 0.9628], ["Mg", 0.6421, 0.2266, 0.7228], ["Si", 0.9463, 0.3125, 0.6685], ["O", 0.3473, 0.3902, 0.9199], ["Si", 0.4019, 0.9646, 0.7192], ["Mg", 0.9815, 0.3413, 0.9386], ["Mg", 0.5024, 0.8164, 0.6687], ["O", 0.5198, 0.5005, 0.6423], ["Si", 0.4572, 0.3474, 0.7232], ["Mg", 0.653, 0.1384, 0.6637], ["O", 0.7341, 0.0147, 0.7892], ["O", 0.0825, 0.4383, 0.6896], ["O", 0.5389, 0.3663, 0.854], ["O", 0.4607, 0.2573, 0.7527], ["Mg", 0.3691, 0.0599, 0.7752], ["O", 0.2079, 0.7169, 0.8514], ["O", 0.3292, 0.6401, 0.9636], ["Mg", 0.1723, 0.67, 0.8076], ["O", 0.7529, 0.5382, 0.7917], ["Mg", 0.0506, 0.8432, 0.7221]]}, "definitions": "The barrier for holes is the channel's valence edge less the insulator's, and that for electrons is the insulator's conduction edge less the channel's. By our own rule, the glass's valence edge passes over one filled level for every 20 anions, which in oxides usually puts it 0.2 to 0.7 eV under the highest, and with nitrogen can put it further. Its conduction edge passes over up to as many empty levels that are spread over fewer than ten atoms.", "run_times": ["r²SCAN and HSE06 on the channel's crystal (8 atoms): 8 s on 16 vCPUs (Intel Xeon).", "melt, quench and vibrations of the glass with PET-MAD, 6 runs (132 atoms): 2,830 to 3,625 s each on 4 vCPUs (AMD EPYC).", "r²SCAN relaxation of the glass in the DFT code, 6 runs (132 atoms): 139 to 285 s each on 16 vCPUs (AMD EPYC, Intel Xeon).", "levels of the glass in the DFT code, once with HSE06 and twice with dielectric-dependent PBE0, 6 runs (132 atoms): 309 to 537 s each on 16 vCPUs (AMD EPYC, Intel Xeon).", "melt and quench of the insulator on the channel with PET-MAD, 10 runs (301 atoms): 630 to 2,177 s each on 16 vCPUs (AMD EPYC, Intel Xeon).", "r²SCAN relaxation of the stack in the DFT code, 10 runs (397 atoms): 172 to 303 s each on 16 vCPUs (AMD EPYC, Intel Xeon)."]}